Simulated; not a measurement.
{"formula": "Y2MoO5", "space_group": "Pnma", "property": "refractive index and optical absorption", "method": {"name": "r²SCAN+U by independent particles, moved to HSE06's gap, without excitons, local fields, phonons or spin–orbit coupling", "program": "dft", "known_error": "We have no test on magnets, and in our tests on 54 other crystals with direct gaps over 1.2 eV, it missed the refractive index measured below the gap by 3% on average."}, "notes": ["Those differ slightly, which adds to the error of any difference between the runs, and can by itself fail a check.", "In a magnet one shift for all transitions is crude, and those within an ion's own shell, which colour many such crystals, are missing.", "The onsets share the error of HSE06's gap. In our one test on a magnet of a 4d or 5d metal HSE06's gap was about 2 eV wider than the measured one, and in 44 magnetic insulators of 3d metals it missed by 0.7 eV on average.", "Coordinates of k are in the reciprocal axes of the conventional cell.", "The remaining notes are on the crystal's structure and ground state.", "The gap in r²SCAN+U may be too narrow, but a U on Mo or W can also open a gap in a crystal that is really a metal.", "r²SCAN+U can choose the wrong magnetic order, or give one to a crystal that really has none."], "caution": "Some of these results are doubtful; see the notes after them.", "structure": {"cell": {"a": 9.566, "b": 6.512, "c": 5.84}, "sites": [["Y", "8d", 0.1735, 0.001, 0.0286], ["Mo", "4c", 0.4994, 0.25, 0.9444], ["O", "4c", 0.0037, 0.25, 0.9309], ["O", "4c", 0.1832, 0.25, 0.3392], ["O", "4c", 0.2918, 0.25, 0.8188], ["O", "8d", 0.0901, 0.5306, 0.6562]], "relaxed_in": "r²SCAN+U (U = 2.7 eV on Mo)", "starting_structure": "a calculated one from the Alexandria database"}, "values": {"refractive_index_at_long_wavelengths": 2.24, "electronic_permittivity": 5.04, "refractive_index_at_589_nm": 2.31, "refractive_index_at_589_nm_by_polarisation": {"along a": 2.28, "along b": 2.34, "along c": 2.31}, "birefringence_at_long_wavelengths": 0.049, "birefringence_at_589_nm": 0.058, "abbe_number": null, "onset_of_direct_absorption_at_1_per_μm_eV": 3.17, "onset_above_band_gap_eV": 0.88, "onset_of_direct_absorption_at_10_per_μm_eV": 4.88, "direct_absorption_at_589_nm_per_μm": 0, "efficiency_of_an_ideal_solar_cell_0.5_μm_thick_by_direct_absorption_percent": 2.5}, "ground_state": {"method": "r²SCAN+U", "program": "dft", "energy_above_hull_meV_per_atom": 33, "magnetic_order": "ferromagnetic", "kind_of_order_is_decided_in_this_method": false}, "notes_on_the_results": {"notes": ["Every transition is moved up by 0.28 eV, which makes the least direct gap 2.29 eV, as in HSE06. That is also its band gap.", "The transition across r²SCAN+U's least direct gap, at a point near k = (0.22, 0, 0), is forbidden or nearly so: its Kane energy 2|p|²/m is under 0.01 eV. The first transition at that point whose mean Kane energy is 1 eV or more lies 2.48 eV higher.", "Direct absorption that is under 1 per μm, but can still matter in a thick piece, begins at the least direct gap of 2.29 eV.", "Some polarisation reaches 1 per μm at 3.15 eV, and at 3.75 eV all of them do, a spread of 0.60 eV. By axis, it is first reached at 3.75 eV along a, 3.15 eV along b and 3.19 eV along c. In between, the strongest absorption falls back to 1.5 per μm, at 3.59 eV.", "Up to 9 eV, the mean ε₂, smoothed, has peaks of 0.35 at 3.3 eV and 0.37 at 3.8 eV.", "The mean index rises by 0.0523 from 656 to 486 nm, for an Abbe number of 25.1, which doesn't count, since the crystal absorbs at or near those wavelengths.", "Sunlight (AM1.5G) offers 9.1 mA/cm² above the band gap of 2.29 eV, of which a film 500 nm thick on a mirror, with no reflection at its front, absorbs 1.4. With only the radiative loss of a perfect absorber with that gap, a film's efficiency would be 2.5%.", "HSE06 can hold up moments and open a false gap in a compound of a 4d or 5d metal that is really a metal, as many ruthenates and molybdates are.", "The remaining notes are on the crystal's structure and ground state.", "The magnetic order is undecided, since the lowest states are too close to rank with confidence.", "The gap depends on the order: in r²SCAN+U and on the same k-points, another state, with opposed spins and no net moment, has a gap that is 0.46 eV wider.", "A U works against bonds between atoms of Mo or W, and favours moments in their place: in our tests with r²SCAN, it removed the pairs of MoO₂'s measured structure, and took the real La₂Mo₂O₇ from 9 to 67 meV per atom above the hull. Here such atoms have moments and lie near enough to bond, so those moments, the structure and any gap may be false, and the crystal may seem more stable than it is."]}, "run_times": {"this_property": ["HSE06 single point with band energies (32 atoms, 24 k-points, bands at 7 k-points, spin-polarised): 96 s on 16 vCPUs (AMD EPYC).", "PBEsol+U single point, 2 runs (32 atoms, 8 k-points, spin-polarised): 15 to 17 s each on 4 vCPUs (AMD EPYC).", "PBEsol+U search for the lowest filling of the orbitals (32 atoms, 8 k-points, spin-polarised, light settings): 68 s on 4 vCPUs (AMD EPYC).", "HSE06 single point with band energies (32 atoms, 24 k-points, bands at 7 k-points, spin-polarised): 8.5 min on 16 vCPUs (AMD EPYC).", "r²SCAN+U single point with independent-particle optics, 2 runs (32 atoms, 120 k-points, spin-polarised): 72 s (1 k-point for the optics, 104 empty bands) and 28 min (144 empty bands) on 16 vCPUs (AMD EPYC).", "Together these used 11 vCPU-hours."]}}